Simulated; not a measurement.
{"formula": "Cs2CaH2F2", "space_group": "I4/mmm", "property": "spin–orbit splittings at the band edges", "method": {"name": "r²SCAN with spin–orbit coupling", "program": "dft", "known_error": "In our tests on 11 semiconductors with no atom heavier than tellurium, r²SCAN's split-off energies were typically 5% under the measured ones (in Carrier and Wei, arXiv:cond-mat/0403409), while its gaps are usually too narrow, and its spin splittings have had only one test against measurement (Sakano et al., arXiv:1205.3005)."}, "notes": ["The bands, and so the gap, were made self-consistent with spin–orbit coupling, with no atom moved.", "The crystal has an inversion, which with time reversal keeps every level twofold, so no band's spins are split.", "Coordinates of k are in the reciprocal axes of the conventional cell.", "The remaining notes are on the crystal's structure and ground state.", "The gap in r²SCAN is typically 20 to 30% too narrow, by our tests."], "values": {"r²SCAN_gap_without_the_coupling_eV": 3.95, "r²SCAN_gap_with_the_coupling_eV": 3.95, "valence_top_at": "near k = (0.49, 0, 0.01)", "conduction_bottom_at": "near k = (0.51, 0, 0.01)", "valence_spin_splitting_meV": 0, "valence_spin_splitting_coefficient_α_eV_Å": 0, "conduction_spin_splitting_meV": 0, "conduction_spin_splitting_coefficient_α_eV_Å": 0}, "structure": {"cell": {"a": 4.535, "c": 15.386}, "sites": [["Cs", "4e", 0, 0, 0.3551], ["Ca", "2a", 0, 0, 0], ["H", "4e", 0, 0, 0.1497], ["F", "4c", 0, 0.5, 0]], "relaxed_in": "r²SCAN", "starting_structure": "a calculated one from the Open Quantum Materials Database"}, "ground_state": {"method": "r²SCAN", "program": "dft", "energy_above_hull_meV_per_atom": 0, "magnetic_order": "none"}, "notes_on_the_results": {"notes": ["Without the coupling, neither edge is a threefold level that lies clear of the other bands, so no split-off energy is given."]}, "run_times": {"this_property": ["r²SCAN+SOC single point with band energies (7 atoms, 75 k-points, with a search for the band edges over many further k-points): 6 s on 16 vCPUs (Intel Xeon)."]}}